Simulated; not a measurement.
{"formula": "Sr2CdGe2OS6", "space_group": "P-42_1m", "property": "relaxed structure and ground state", "method": {"name": "PBE", "program": "VASP 6.6.1", "in_general": "The crystal is relaxed with density functional theory in VASP, a plane-wave PAW code, using PBE, a GGA functional, with spin. DFT starts from a learned potential's guess (PET-MAD or PET-OMat) where that lies near the starting structure, and from the starting structure too where the guess goes far. A few collinear magnetic orders are tried wherever a moment survives, and the relaxation keeps the starting symmetry unless such an order lowers it. All this is at 0 K, for perfectly ordered crystals, without zero-point energy, spin–orbit coupling, a Hubbard U or long-range dispersion forces. VASP gives the energies, forces and stresses, and our own optimiser moves the atoms and the cell, with the stress corrected for the finite cutoff."}, "values": {"volume_Å3_per_atom": 24.91, "density_g_per_cm3": 3.56, "formation_energy_eV_per_atom": -1.228, "band_gap_eV": 2.26, "least_direct_gap_eV": 2.33, "magnetic_order": "none"}, "structure": {"cell": {"a": 9.757, "c": 6.28}, "sites": [["Sr", "4e", 0.1558, 0.6558, 0.4888], ["Cd", "2a", 0, 0, 0], ["Ge", "4e", 0.3761, 0.8761, 0.0915], ["O", "2c", 0, 0.5, 0.7879], ["S", "4e", 0.367, 0.867, 0.7458], ["S", "8f", 0.0629, 0.1851, 0.7351]], "relaxed_in": "PBE", "starting_structure": "a measured one from the Crystallography Open Database", "before_relaxation": {"space_group": "P-42_1m", "cell": {"a": 9.608, "c": 6.208}, "sites": [["Sr", "4e", 0.1563, 0.6563, 0.4885], ["Cd", "2a", 0, 0, 0], ["Ge", "4e", 0.3757, 0.8757, 0.0952], ["O", "2c", 0, 0.5, 0.7896], ["S", "4e", 0.3658, 0.8658, 0.75], ["S", "8f", 0.0624, 0.1842, 0.734]]}}, "measured": ["The calculation began from the structure of COD 7245028 (Tian et al., RSC Advances, 2022, doi:10.1039/D2RA02605H)."], "notes_on_the_results": {"notes": ["Relaxed Sr₂CdGe₂OS₆: space group P-42_1m, 24 atoms in the primitive cell, 24.91 Å³ per atom, 3.56 g/cm³", "Neighbours: Sr has 1 O at 2.86 Å and 7 S at 3.06 to 3.33 Å. Cd has 4 S at 2.53 Å [CdS₄ tetrahedron, angles 98 to 116°]. Ge has 1 O at 1.87 Å and 3 S (1 at 2.17 and 2 at 2.24 Å) [GeOS₃ tetrahedron, angles 100 to 118°]. O has 2 Ge at 1.87 Å (132° apart) and 2 Sr at 2.86 Å. S1 has 1 Ge at 2.17 Å and 3 Sr (2 at 3.19 and 1 at 3.33 Å). S2 has 1 Ge at 2.24 Å, 1 Cd at 2.53 Å (Ge–S–Cd 110°) and 2 Sr at 3.06 and 3.10 Å. The shortest Ge–Ge distance is 3.42 Å, Sr–Ge 3.81 Å and Cd–Ge 3.91 Å.", "Formation energy: −1.228 eV per atom, from fcc Sr (space group Fm-3m), hcp Cd (space group P6_3/mmc), Ge (space group Fd-3m), O₂ molecules and orthorhombic S₈ (space group Fddd).", "Magnetism: no moments survive from a start with parallel spins.", "Band gap (PBE): 2.26 eV, indirect, from Z to Γ. The least direct gap is 2.33 eV, at Γ."]}, "run_times": {"this_calculation": ["The learned potential PET-MAD, first guess at the structure, which DFT may not use (24 atoms): 12 s on 4 vCPUs (AMD EPYC).", "VASP, PBE single point, 2 runs (24 atoms): 80 s (8 k-points, spin-polarised, light settings) and 2.2 min (45 k-points) on 32 vCPUs (AMD EPYC).", "The learned potential PET-OMat, finite-difference Hessian to precondition DFT's relaxation (24 atoms): 10 s on 4 vCPUs (AMD EPYC).", "VASP, PBE relaxation (24 atoms, 8 k-points, 3 steps): 2.2 min on 32 vCPUs (AMD EPYC).", "VASP, PBE single point with band energies (24 atoms, 16 k-points, bands at 53 k-points): 4.3 min on 32 vCPUs (AMD EPYC).", "Together these used 5.4 vCPU-hours."]}}